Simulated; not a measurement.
{"formula": "TiPO4", "space_group": "Pnma", "property": "orbital make-up of the electronic states", "method": {"name": "r²SCAN+U (U = 1.4 eV on Ti), with Löwdin's projections of the states", "program": "our DFT code", "known_error": "In our tests on eleven compounds of Cr to Ni, VASP's U, which acts on other orbitals than our DFT code's, gave the d states 1 to 9 points more of the valence edge, in one made the lowest empty state another band's, and moved the d states' centre up by up to 0.4 eV and the anion's p down by up to 0.6 in the five where those were compared, while another choice of orbitals often changes a share by 10 to 60% of itself."}, "notes": ["Our DFT code projects the states on free atoms' orbitals, made orthogonal by Löwdin's method, and our own script averages over energy, so counts and shares are approximate.", "A shell's centre is the mean energy of the middle 80% of its filled states, over all its element's atoms, and its marks are the means around their 10% and 90% points. Its count includes its share of the bonds, so a formally empty shell has one too.", "What a shell has below the lowest energy that is counted, as in the 2s bands of N, O and F, is left out, so its count can be short.", "Energies are from the valence-band top, and states are counted down to −12 eV. A shell may have gaps between its marks, so its centre is a mean and needn't be a level. Weight in a distant band can pull a mark far out, and the centre too.", "The U lowers the filled states of the shell that it acts on and raises the empty ones, so these figures depend on its size.", "The shares of the highest filled and the lowest empty state are means over any states that are degenerate with them. Those within 0.3 eV can differ, since a flatter band nearby can outweigh that state.", "The rest of the states lies in shells that aren't named, such as most elements' outer s, or in no orbital, as between the atoms. Most metals' empty p shells aren't projected on, so their neighbours' counts and shares take in part of that weight.", "The remaining notes are on the crystal's structure and ground state.", "r²SCAN+U can choose the wrong magnetic order, or give one to a crystal that really has none.", "A U can give moments to a compound with one d electron that really has none, as it does the metal SrVO₃, and VO₂, whose ions really pair."], "caution": "The crystal's structure or ground state is in some doubt; see the notes after the results.", "values": {"filled_shells": {"Ti 3d": {"electrons_per_atom": 2.1, "centre_eV": -3.07, "lower_mark_eV": -8.0, "upper_mark_eV": -0.1}, "P 3p": {"electrons_per_atom": 1.0, "centre_eV": -7.48, "lower_mark_eV": -8.2, "upper_mark_eV": -5.2}, "O 2p": {"electrons_per_atom": 5.0, "centre_eV": -5.18, "lower_mark_eV": -8.4, "upper_mark_eV": -3.0}}, "shares_within_0.3_eV_of_the_valence_band_top_percent": {"Ti 3d": 86, "O 2p": 12, "P 3p": 1, "the rest": 1}, "shares_within_0.3_eV_of_the_conduction_band_bottom_percent": {"Ti 3d": 88, "O 2p": 8, "P 3p": 2, "the rest": 2}, "shares_of_the_highest_filled_state_percent": {"Ti 3d": 84, "O 2p": 15, "the rest": 1}, "shares_of_the_lowest_empty_state_percent": {"Ti 3d": 86, "O 2p": 6, "P 3p": 6, "the rest": 2}, "other_spins_edge_below_the_valence_band_top_eV": 2.57, "other_spins_edge_above_the_conduction_band_bottom_eV": 0.66, "top_and_bottom_have_opposite_spins": false}, "structure": {"cell": {"a": 9.823, "b": 5.907, "c": 4.958}, "sites": [["Ti", "4c", 0.2334, 0.25, 0.0473], ["P", "4c", 0.4085, 0.25, 0.6159], ["O", "4c", 0.0618, 0.25, 0.8454], ["O", "4c", 0.3754, 0.25, 0.3161], ["O", "8d", 0.1604, 0.5463, 0.2626]], "relaxed_in": "r²SCAN+U (U = 1.4 eV on Ti)", "starting_structure": "a calculated one from the Materials Project"}, "ground_state": {"method": "r²SCAN+U", "program": "our DFT code", "energy_above_hull_meV_per_atom": 35, "magnetic_order": "ferromagnetic", "kind_of_order_is_decided_in_this_method": false}, "notes_on_the_results": {"notes": ["The remaining notes are on the crystal's structure and ground state.", "The crystal lies 35 meV per atom above another structure of this formula, a measured one (COD 8103856) in space group Cmcm.", "The magnetic order is undecided, since the lowest states are too close to rank with confidence.", "The gap depends on the order: in r²SCAN+U and on the same k-points, another state, with opposed spins and no net moment, has a gap that is 0.17 eV wider.", "The electrons with a U may settle in several states, and this is the lowest that a search found in this cell."]}, "run_times": {"this_property": ["Our DFT code, r²SCAN+U single point with density of states (24 atoms, 75 k-points, 660-point k-mesh for the density of states, spin-polarised): 2.0 min on 16 vCPUs (Intel Xeon)."]}}